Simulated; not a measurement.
{"formula": "CaLaRu6B4", "space_group": "Pmmm", "property": "Bader charges", "method": {"name": "r²SCAN, with Bader's analysis of the density", "program": "our DFT code", "known_error": "In our tests on over 100 crystals, our DFT code's and VASP's mean charges of an element differed by 0.01 e in the median, and by about 0.3 e at most, in perchlorates, where our DFT code's match a calculation with all the electrons."}, "notes": ["A Bader charge is not an oxidation state: in a salt it's usually smaller, and in an alloy it also counts how the atoms share the space.", "Our own script averages the atoms' charges, and gives any maximum of the density on a bond between two like atoms of a non-metal or metalloid to those atoms.", "Electrons between the atoms, as in an electride, count as an atom's unless the density has a maximum there."], "caution": "The crystal's structure or ground state is in some doubt; see the notes after the results.", "values": {"mean_charges_e": {"Ca": 1.33, "La": 1.41, "Ru": -0.25, "B": -0.31}, "mean_basin_volumes_Å3": {"Ca": 12.1, "La": 18.3, "Ru": 16.2, "B": 8.1}}, "structure": {"cell": {"a": 2.986, "b": 5.574, "c": 9.612}, "sites": [["Ca", "1a", 0, 0, 0], ["La", "1g", 0, 0.5, 0.5], ["Ru", "1d", 0.5, 0, 0.5], ["Ru", "1f", 0.5, 0.5, 0], ["Ru", "4v", 0.5, 0.244, 0.2447], ["B", "2q", 0, 0, 0.3334], ["B", "2r", 0, 0.5, 0.168]], "relaxed_in": "r²SCAN", "starting_structure": "a calculated one, made by putting other elements into a structure from the Materials Project or the Crystallography Open Database and relaxing it with the learned potential PET-OMat"}, "ground_state": {"method": "r²SCAN", "program": "our DFT code", "energy_above_hull_meV_per_atom": 55, "magnetic_order": "antiferromagnetic", "kind_of_order_is_decided_in_this_method": false}, "notes_on_the_results": {"notes": ["The remaining notes are on the crystal's structure and ground state.", "The magnetic order is undecided, since the lowest states are too close to rank with confidence. DFT often gives a metal weak moments that the real one lacks, so this one's may not be real.", "The ground state leaves out spin–orbit coupling, which is strong on Ru, and can change or remove the moments, and with them the order and any gap."]}, "run_times": {"this_property": ["Our DFT code, r²SCAN single point with Bader charges (24 atoms, 288 k-points, spin-polarised): 89 s on 16 vCPUs (AMD EPYC)."]}}